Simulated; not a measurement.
{"formula": "Ca5(BO3)3F", "space_group": "Cm", "property": "surface energy and band edges", "of": {"face": "(1 1 1)", "terminations": ["half a plane of O, with Ca at 0.75 Å beneath it as cut", "half a plane of O, with 2 O at 0.56 Å and BF at 0.78 Å beneath it as cut"]}, "method": {"name": "r²SCAN on a slab", "program": "dft"}, "notes": ["The cut leaves half of one plane on each side, and a face that ends in a whole plane can have very different values.", "The cut breaks 14.3 Ca–O (2.28 to 2.54 Å) and 1.3 Ca–F (2.46 Å) bonds per nm², besides 2.6 Ca–O (3.00 Å) contacts, for the two new faces together.", "The slab's two sides differ, so its energy and stress are their means, and any pair of numbers is in the order of the terminations.", "The slab is bare and stoichiometric. A learned potential (PET-OMat) chose its cut.", "The remaining notes are on the crystal's structure and ground state.", "The gap in r²SCAN is typically 20 to 30% too narrow, by our tests."], "caution": "Some of these results are doubtful; see the notes after them.", "structure": {"cell": {"a": 8.122, "b": 16.041, "c": 3.534, "beta": 100.77}, "sites": [["Ca", "2a", 0, 0, 0], ["Ca", "4b", 0.112, 0.3824, 0.2933], ["Ca", "4b", 0.235, 0.1783, 0.6357], ["B", "2a", 0.3542, 0, 0.6758], ["B", "4b", 0.4194, 0.304, 0.0495], ["O", "2a", 0.1822, 0, 0.5869], ["O", "4b", 0.0569, 0.1453, 0.06], ["O", "4b", 0.2639, 0.3272, 0.8476], ["O", "4b", 0.4321, 0.2282, 0.2368], ["O", "4b", 0.4413, 0.0742, 0.7212], ["F", "2a", 0.7952, 0, 0.3928]], "relaxed_in": "r²SCAN", "starting_structure": "a measured one from the Crystallography Open Database", "slab": {"atoms": 108, "thickness_A": 17.6, "surface_cell": {"a": 8.99, "b": 9.44, "gamma": 65.2}}}, "values": {"mean_surface_energy_J_per_m2": null, "ionisation_energy_eV": null, "electron_affinity_eV": null}, "ground_state": {"method": "r²SCAN", "program": "dft", "energy_above_hull_meV_per_atom": 4, "magnetic_order": "none"}, "notes_on_the_results": {"notes": ["As cut, the slab has an electric field inside, from a polar cut or from charge that passes between its sides, and it wasn't relaxed. Another termination of this face needn't have one. Such a field tilts a slab's levels, and makes its energy depend on its thickness. So its figures are unreliable, and none is given as a value."], "on_the_method": {"known_error": "None applies, since it gives no value."}}, "run_times": {"this_property": ["The learned potential PET-OMat, first guess at the structure, which DFT may not use (18 atoms): 9 s on 4 vCPUs (AMD EPYC).", "The learned potential PET-OMat, screening and relaxations of candidate slabs, 6 runs (at most 128 atoms): from 89 s (1 face) to 8.1 min (13 faces) on 16 vCPUs, summing to 25 min.", "r²SCAN single point, 15 runs: from 21 s (72 atoms, 4 k-points, cell with vacuum) to 7.5 min (108 atoms, 42 k-points, cell with vacuum) on 16 vCPUs (AMD EPYC), summing to 29 min.", "r²SCAN single point, 6 runs (18 atoms): from 13 s (63 k-points) to 37 s (81 k-points) on 4 vCPUs, summing to 2.4 min.", "r²SCAN relaxation in a fixed cell, 4 runs (4 k-points, cell with vacuum): from 33 s (72 atoms, 6 steps) to 71 s (108 atoms, 9 steps) on 16 vCPUs, summing to 3.5 min.", "r²SCAN single point with band energies, 2 runs (108 atoms, 9 k-points, cell with vacuum): 2.9 min (bands at 17 k-points) and 3.2 min (bands at 20 k-points) on 16 vCPUs (AMD EPYC).", "r²SCAN single point with band energies, 2 runs (18 atoms, bands at 1 k-point): 13 s (24 k-points) and 16 s (45 k-points) on 4 vCPUs (AMD EPYC).", "HSE06 single point with band energies (18 atoms, 24 k-points, bands at 1 k-point): 27 s on 16 vCPUs (Intel Xeon).", "HSE06 single point (72 atoms, 4 k-points, cell with vacuum): 30 min on 16 vCPUs (AMD EPYC).", "Together these used 25 vCPU-hours.", "These runs were for 6 cuts of its faces together."]}}